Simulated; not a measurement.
{"formula": "HfIrCu4", "space_group": "F-43m", "property": "optical response and colour of a metal", "method": {"name": "r²SCAN", "program": "dft", "known_error": "In our tests on 21 metals, its reflectance near 633 nm missed the measured one by 4 percentage points in the median, but by 19 to 28 in copper, TiN and AuAl₂, and in an earlier test by 38 in VN."}, "notes": ["The spectrum is that of independent particles, without local fields or spin–orbit coupling. The free electrons' damping isn't calculated, but taken as 0.1 eV. The transitions between bands are smeared by 0.1 eV, and their lifetimes, which would smooth peaks and dips, are left out.", "A reflectance is a flat surface's at normal incidence, and the colour is that of its mirror reflection in daylight. They and ε are means over polarisations. The film is free-standing and has that mean ε, and the sunlight is AM1.5G. The sphere is far smaller than the wavelength, and a value for a range is a mean over photon energy. The dip is the lowest clear local minimum from 390 to 750 nm, and its place is only rough.", "r²SCAN puts the filled d bands of Cu too high, so any transitions from them begin too low, in a true metal by some tenths of an eV.", "The lowest plasmon is taken as the first energy at which ε₁ rises through zero with an ε₂ under 2, or under 5 if that zero is sharp. The strongest peak of energy loss can lie far higher. Over 8 eV ε₁ often grazes zero, so the plasmon can be many eV wide, and another zero could have counted. Its energy hasn't been tested against measurement."], "structure": {"cell": {"a": 6.792}, "sites": [["Hf", "4a", 0, 0, 0], ["Ir", "4c", 0.25, 0.25, 0.25], ["Cu", "16e", 0.6245, 0.6245, 0.6245]], "relaxed_in": "r²SCAN", "starting_structure": "a calculated one from the Alexandria database"}, "values": {"unscreened_plasma_energy_of_free_electrons_eV": 3.46, "lowest_plasmon_eV": 16.09, "interband_onset_eV": null, "reflectance_percent": {"450 nm": 53, "550 nm": 49, "633 nm": 49, "650 nm": 49}, "permittivity_at_633_nm": {"ε1": 4.6, "ε2": 18}, "dip_in_reflectance": {"wavelength_nm": 580, "reflectance_percent": 46}, "interband_ε2": {"0.5 eV": 54, "0.75 eV": 45, "1 eV": 38, "1.25 eV": 41, "1.5 eV": 23, "2 eV": 18, "3 eV": 19, "5 eV": 8.4}, "colour_CIELAB": {"L*": 76, "a*": -2, "b*": -3, "C*": 4}, "sunlight_absorbed_by_an_opaque_piece_percent": 43, "daylight_through_a_10_nm_film_percent": 23, "absorption_of_a_small_sphere_in_water_um2_per_um3": {"400 to 700 nm": 12, "700 to 1350 nm": 5.4}, "mean_interband_ε2_from_800_to_2500_nm": 40}, "ground_state": {"method": "r²SCAN", "program": "dft", "energy_above_hull_meV_per_atom": 53, "magnetic_order": "none"}, "notes_on_the_results": {"notes": ["The mean ε₁ first rises through zero at 0.73 eV, but with an ε₂ of 49 that is too damped to count as a plasmon. The lowest zero that is sharp, or has little loss, is the plasmon at 16.09 eV.", "Up to 8 eV, the mean ε₂ of the transitions between bands has a local peak of 23 at 2.4 eV. It is already over 1 at 0.3 eV, the lowest energy that is looked at, so no onset is given. A clear window, in which it stays under 1 just above the plasmon, is looked for only where the plasmon lies under 5 eV.", "Between 0.5 and 5 eV, a small sphere of it in water absorbs with its most prominent peak at 2.88 eV, where its cross-section for each volume is 17 μm² per μm³ and ε is 1.2 + 17i. By 5 eV that cross-section has risen further, to 62. The sphere's plasmon needs ε₁ near −3.5 and a small ε₂."]}, "run_times": {"this_property": ["r²SCAN single point with independent-particle optics (6 atoms, 9×9×9 k-mesh, 97 bands, k·p interpolation between the k-points): 48 s on 4 vCPUs (AMD EPYC)."]}}